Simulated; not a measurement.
{"formula": "La2W2O9", "space_group": "P-1", "property": "point defect", "of": {"defect": "O vacancy", "site": ["O", "2i", 0.1818, 0.5282, 0.9038]}, "method": {"name": "DD-RSH-CAM supercell at one k-point, with the atoms held where r²SCAN left them after a search in PBEsol, and corrected for its size", "program": "VASP 6.6.1, with our DFT code for the band gap and the permittivities, our DFT code for the search for higher spins, and pydefect 0.10.1 for the correction", "known_error": "Seven anion vacancies' levels were 0.2 eV from measured ones on average."}, "notes": ["Charges from +2 to 0 were calculated, in a supercell of 78 atoms whose images lie 9.7 Å apart. There, at one mean-value k-point, away from Γ, VASP relaxed seven defect structures with PBEsol, and then, with r²SCAN, the best at each charge that the defect held. A relaxation stops, often at its first step in the second functional, once it is predicted to gain under 4 meV more in the first or 8 meV in the second, and that gain is counted. One that runs out of steps may have up to 50 meV left. The size correction (after Kumagai and Oba) uses a static permittivity of 15 to 39 by axis. Of three sites it is on the one that is lowest at a charge of +2, by 0.37 and 0.62 eV in PBEsol. Its other charges were started only there, and on another site its levels may differ. Of the nine sites that O has, only three were calculated.", "The remaining notes are on the crystal's structure and ground state.", "In a wide-gap oxide of Ti, V, Nb, Ta, Mo or W, the gap in r²SCAN is typically 0 to 15% below the measured edge of absorption, by our tests."], "caution": "Some of these results are doubtful; see the notes after them.", "values": {"host_band_gap_eV": 5.59, "stable_charges": [2, 1, 0], "further_charges_may_be_stable": true, "transition_levels": [{"charges": "+2/+1", "above_valence_band_eV": 4.3, "below_conduction_band_eV": 1.29}, {"charges": "+1/0", "above_valence_band_eV": null, "below_conduction_band_eV": null}]}, "structure": {"cell": {"a": 7.048, "b": 7.292, "c": 7.304, "alpha": 70.42, "beta": 83.41, "gamma": 84.98}, "sites": [["La", "2i", 0.124, 0.4123, 0.2708], ["La", "2i", 0.3427, 0.8486, 0.742], ["W", "2i", 0.2219, 0.9385, 0.2711], ["W", "2i", 0.3435, 0.3543, 0.7971], ["O", "2i", 0.0091, 0.0955, 0.2288], ["O", "2i", 0.1581, 0.7459, 0.4909], ["O", "2i", 0.1545, 0.354, 0.65], ["O", "2i", 0.1818, 0.5282, 0.9038], ["O", "2i", 0.2275, 0.8181, 0.0887], ["O", "2i", 0.3127, 0.0899, 0.4166], ["O", "2i", 0.3564, 0.1973, 0.0544], ["O", "2i", 0.4786, 0.4649, 0.292], ["O", "2i", 0.4873, 0.1542, 0.7233]], "relaxed_in": "r²SCAN", "starting_structure": "a measured one from the Crystallography Open Database"}, "ground_state": {"method": "r²SCAN", "program": "our DFT code", "energy_above_hull_meV_per_atom": 0, "magnetic_order": "none"}, "notes_on_the_results": {"notes": ["VASP then ran DD-RSH-CAM on three of the defect's structures and on the perfect cell, with the atoms held. Those are the states that were stable in r²SCAN or might become so, and the hybrid hasn't tested any other charge. The valence-band top is the perfect cell's highest level, moved by r²SCAN's step from its k-point to the true top, and the gap of 5.6 eV is DD-RSH-CAM's by our DFT code. These values leave out spin–orbit coupling, which narrows the ground state's gap by 0.02 eV. DD-RSH-CAM's share of exact exchange falls from 100% at short range to 22% at long range, which is the inverse of the crystal's electronic permittivity, and is half way between at 0.3 Å. Where a band edge is made of d levels whose shell isn't full, DD-RSH-CAM's gap can be far too wide: by 1 to 3 eV in the monoxides from MnO to NiO (Liu et al., 2020, J. Phys.: Condens. Matter 32, 015502). In our tests it is 0.7 eV too wide in TiO₂, whose shell is empty, and in LiCoO₂, whose cobalt has no moment, it is 6.5 eV where HSE06 gives 4.2.", "As the Fermi level rises through the gap, the defect's charge seems to go from +2 to +1, then 0. (+2/+1) lies 4.30 eV above the valence-band top and 1.29 eV below the conduction-band bottom. No negative state was found to be stable in the gap.", "At a charge of +2, its nearest W (at first 1.93 Å away) moves about 0.4 Å outwards. At a charge of +1, with one unpaired electron and 85% of the atoms' spin on one W, one O atom nearby moves 2.1 Å, into the empty site (so that the vacancy is then on that atom's site), and then has 1 W at 1.85 Å and 1 La at 2.52 Å. At a charge of 0, its nearest W (at first 1.93 Å away) moves about 0.1 Å outwards.", "Where a closed shell's last filled and first empty orbitals lay close in energy and were at least partly localised, our DFT code relaxed it in r²SCAN both without spin and as a triplet. For the charge of 0, where they lay 0.54 eV apart, the triplet lies 0.11 eV higher than the closed shell. So the spin at 0 is unsure in r²SCAN. Our DFT code then ran DD-RSH-CAM on both spins, each held at its own structure in r²SCAN. In DD-RSH-CAM the triplet at 0 is 0.06 eV higher than the closed shell. That is too near for DD-RSH-CAM to settle the spin. No state with opposed spins and no net moment was sought.", "At a charge of 0, DD-RSH-CAM leaves a force of 1.1 eV/Å, net of any in the perfect cell, on an atom, so that state might gain up to some tenths of an eV by relaxing.", "No run was made at a negative charge, since the search stops where PBEsol shows no level of the defect's own for more electrons, so such a state isn't ruled out.", "At a charge of +1 the vacancy has moved from the site that is named to a neighbouring one, which may be of another kind. Only the nearest neighbours are listed, so longer bonds may be left out.", "The study in r²SCAN has these doubts, which the hybrid hasn't tested. A separate search, for the crystal's neutral vacancies, which our DFT code relaxed from a learned potential's guesses, found this defect lower, with a formation energy at the valence-band top of 1.63 eV at a charge of 0, though perhaps on another site. So a stable charge or a level may be missing or wrong here.", "Another form of this crystal is 4 meV per atom lower, so this one may be unstable to a distortion that this supercell can't hold.", "At some charges this defect may have a lower structure than the one that is described here, on this site or another. So the values that this is likeliest to change aren't given, and the others are for the structures that were found."]}, "run_times": {"this_property": ["Our DFT code, r²SCAN DFPT permittivity and Born charges with their ground state (26 atoms, 36 k-points, further k-points of its own for the field's response): 4 s on one H100 GPU.", "Our DFT code, RPA@r²SCAN dielectric matrix at one q-point with its ground state (26 atoms, 2 k-points, 1,464 empty bands, 150 eV screening cutoff): 60 s on 16 vCPUs (AMD EPYC).", "Our DFT code, DD-RSH-CAM single point (26 atoms, 3×3×3 k-mesh): 2.7 min on 16 vCPUs (AMD EPYC).", "Our DFT code, DD-RSH-CAM's screened stand-in single point with band energies (26 atoms, 3×3×3 k-mesh, bands at 1 k-point): 3.4 min on 16 vCPUs (AMD EPYC).", "Our DFT code, r²SCAN single point (26 atoms, 36 k-points): 26 s on 4 vCPUs (Intel Xeon Platinum 8259CL).", "Our DFT code, HSE06 single point with band energies (26 atoms, 3×3×3 k-mesh, bands at 1 k-point): 2.2 min on 16 vCPUs (AMD EPYC).", "Our DFT code, r²SCAN single point with band energies (26 atoms, 60 k-points, bands at 4 k-points): 65 s on 4 vCPUs (Intel Xeon Platinum 8259CL).", "Our DFT code, r²SCAN DFPT Γ-point phonons, permittivity and Born charges with their ground state (26 atoms, 36 k-points, further k-points of its own for the field's response): 6 s on one H100 GPU.", "pydefect, finite-size charge corrections, 12 runs: 2 to 4 s each on 4 vCPUs, summing to 32 s.", "Our DFT code, r²SCAN relaxation of a supercell's atoms, to compare its spins, 2 runs (77 atoms, 1 k-point): 2.0 min (4 steps) and 10 min (spin-polarised, 6 steps) on 4 vCPUs (Intel Xeon).", "Our DFT code, DD-RSH-CAM single point of a supercell, to compare its spins, 2 runs (77 atoms, 1 k-point): 5.9 min and 43 min (spin-polarised) on 4 vCPUs (Intel Xeon).", "Its runs, timed or not, include those on the perfect crystal, and the semilocal search for the defect's structures."]}}